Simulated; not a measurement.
{"formula": "Tl4Se2S", "space_group": "Cmcm", "property": "optical response and colour of a metal", "method": {"name": "r²SCAN+rVV10", "program": "dft", "known_error": "In our tests on 21 metals, its reflectance near 633 nm missed the measured one by 4 percentage points in the median, but by 19 to 28 in copper, TiN and AuAl₂, and in an earlier test by 38 in VN."}, "notes": ["The spectrum is that of independent particles, without local fields or spin–orbit coupling. The free electrons' damping isn't calculated, but taken as 0.1 eV. The transitions between bands are smeared by 0.1 eV, and their lifetimes, which would smooth peaks and dips, are left out.", "A reflectance is a flat surface's at normal incidence, and the colour is that of its mirror reflection in daylight. They and ε are means over polarisations. The film is free-standing and has that mean ε, and the sunlight is AM1.5G. The sphere is far smaller than the wavelength, and a value for a range is a mean over photon energy. The dip is the lowest clear local minimum from 390 to 750 nm, and its place is only rough."], "caution": "Some of these results are doubtful; see the notes after them.", "structure": {"cell": {"a": 4.262, "b": 14.711, "c": 13.461}, "sites": [["Tl", "4a", 0, 0, 0], ["Tl", "4c", 0, 0.4546, 0.25], ["Tl", "8f", 0, 0.291, 0.6281], ["Se", "8f", 0, 0.3518, 0.0858], ["S", "4c", 0, 0.0577, 0.25]], "relaxed_in": "r²SCAN+rVV10", "starting_structure": "a calculated one from the Alexandria database"}, "values": {"unscreened_plasma_energy_of_free_electrons_eV": null, "polarisation_of_plasmon_and_onset": "none, as they are those of the mean ε", "lowest_plasmon_eV": null, "interband_onset_eV": null, "reflectance_percent": {"450 nm": 32, "550 nm": 32, "633 nm": 33, "650 nm": 33}, "permittivity_at_633_nm": {"ε1": 8.6, "ε2": 7.7}, "dip_in_reflectance": {"wavelength_nm": 490, "reflectance_percent": 30}, "interband_ε2": {"0.5 eV": 11, "0.75 eV": 14, "1 eV": 9.6, "1.25 eV": 7.8, "1.5 eV": 7.0, "2 eV": 7.7, "3 eV": 8.2, "5 eV": 8.7}, "colour_CIELAB": {"L*": 63, "a*": 2, "b*": 1, "C*": 2}, "sunlight_absorbed_by_an_opaque_piece_percent": 66, "daylight_through_a_10_nm_film_percent": 47, "width_of_hyperbolic_range_eV": 0.0, "absorption_of_a_small_sphere_in_water_um2_per_um3": {"400 to 700 nm": 9.9, "700 to 1350 nm": 5.3}, "mean_interband_ε2_from_800_to_2500_nm": 9.8}, "ground_state": {"method": "r²SCAN+rVV10", "program": "dft", "energy_above_hull_meV_per_atom": 41, "magnetic_order": "none"}, "notes_on_the_results": {"notes": ["In this method it is a semimetal, whose few free carriers depend on how the Fermi level is smeared. Their plasma energy comes out about 0.6 eV (0.4 along a, 0.6 along b and 0.6 along c), which is too rough to count as a value, and the plasmon gets none either.", "Up to 8 eV, the mean ε₂ of the transitions between bands has a local peak of 12 at 4.1 eV. It is already over 1 at 0.3 eV, the lowest energy that is looked at, so no onset is given.", "The absorption of a small sphere of it in water has no strong, clear peak between 0.5 and 5 eV, but rises to 56 μm² per μm³ by 5 eV. The sphere's plasmon needs ε₁ near −3.5 and a small ε₂.", "From 4.23 eV to 4.56 eV, ε₁ is negative for one polarisation and positive for another, and that is the widest of several such stretches. But to count as hyperbolic it has to be larger in size than ε₂ in both, and no such range is 0.05 eV wide. Within that stretch it comes nearest at 4.44 eV, where ε is 1.5 + 13i along a, 0.10 + 12i along b and −1.0 + 8.9i along c.", "The remaining notes are on the crystal's structure and ground state.", "The ground state's bands, in r²SCAN+rVV10, touch or overlap only slightly, and that functional can close a real gap."]}, "run_times": {"this_property": ["r²SCAN+rVV10 single point with independent-particle optics (14 atoms, 180 k-points, 90-point k-mesh for the optics, 204 bands, k·p interpolation between the k-points): 56 s on 16 vCPUs (Intel Xeon)."]}}